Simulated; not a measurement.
{"formula": "YRhSn", "space_group": "P-62m", "property": "Mössbauer parameters", "of": {"nucleus": "119Sn"}, "method": {"name": "r²SCAN", "program": "dft", "known_error": "In our tests its isomer shifts missed 27 measured ones by 0.12 mm/s on average, and its splittings were typically a quarter off, and too large for tin(II)."}, "notes": ["The parameters are for atoms at rest. The splitting has the sign of eQVzz, for the excited nucleus's tabulated quadrupole moment Q of −132 mb (Stone, IAEA, INDC(NDS)-0833, 2021).", "The isomer shift is against CaSnO₃ or SnO₂, from the density at the nucleus by a straight line that is fitted to measured shifts. How well it ranks similar crystals hasn't been tested.", "Spin–orbit coupling is left out, which can move the gradients at and beside Sn. In our tests it moved some heavy elements' by next to nothing, and Bi's in Bi₂Se₃ by over half."], "structure": {"cell": {"a": 7.555, "c": 3.813}, "sites": [["Y", "3f", 0.4054, 0, 0], ["Rh", "1a", 0, 0, 0], ["Rh", "2d", "1/3", "2/3", 0.5], ["Sn", "3g", 0.7382, 0, 0.5]], "relaxed_in": "r²SCAN", "starting_structure": "a calculated one from the Materials Project"}, "values": {"sites": {"Sn": {"isomer_shift_mm_per_s": 1.7, "quadrupole_splitting_mm_per_s": 0.7, "Vzz_1e21_V_per_m2": -8.11, "asymmetry": 0.51, "Vzz_axis": "at right angles to c"}}}, "measured": ["The measured isomer shift of its Sn atoms is 1.75 mm/s, against CaSnO₃, at 78 K, by ¹¹⁹Sn Mössbauer spectroscopy (Höting et al., Dalton Transactions, 2014).", "The measured quadrupole splitting of its Sn atoms is 0.68 mm/s, at 78 K, by ¹¹⁹Sn Mössbauer spectroscopy (Höting et al., Dalton Transactions, 2014)."], "ground_state": {"method": "r²SCAN", "program": "dft", "energy_above_hull_meV_per_atom": 0, "magnetic_order": "none"}, "notes_on_the_results": {"notes": ["By Löwdin's projections, Sn's valence shell holds 1.33 s and 2.91 p electrons, of which the p orbital along the axis of Vzz holds 1.05 electrons, and the two across it 0.93 each on average. These counts move charge from anions to cations, so they compare only between sites with like neighbours, and to about 0.03 electron. So small an imbalance says little about the gradient. In a few test crystals an s electron was worth about +3.6 mm/s of shift, and a p electron −0.4."]}, "run_times": {"this_property": ["r²SCAN single point with electric field gradients (9 atoms, 2,541 k-points): 10 s on 16 vCPUs (AMD EPYC).", "r²SCAN single point with electric field gradients (9 atoms, 1,377 k-points): 29 s on 4 vCPUs (AMD EPYC).", "r²SCAN single point (9 atoms, 637 k-points): 23 s on 4 vCPUs (AMD EPYC).", "Together these used 6.1 vCPU-minutes."]}}